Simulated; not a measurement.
{"formula": "HgBeTe2", "space_group": "I-42d", "property": "point defect", "of": {"defect": "interstitial Hg"}, "method": {"name": "r²SCAN+rVV10 supercell at one k-point, searched from several starting structures in PBEsol, corrected for its size, and set against HSE06's band edges", "program": "VASP 6.6.1, with our DFT code for the band edges and the permittivity, and pydefect 0.10.1 for the correction", "known_error": "This sort of defect wasn't checked systematically, but donors' levels deeper than 0.1 eV were 0.4 eV from measured ones on average, and anion vacancies' 0.6 eV; formation energies were 0.5 eV off for Schottky and Frenkel pairs, nearly all in halides, and a like calculation of neutral oxygen vacancies was 0.8 eV off."}, "notes": ["Charges from +2 to 0 were calculated, in a supercell of 48 atoms whose images lie 11.3 Å apart. There, at one mean-value k-point, away from Γ, VASP relaxed seven defect structures with PBEsol, and then, with r²SCAN+rVV10, the best at each charge that the defect held. A relaxation stops, often at its first step in the second functional, once it is predicted to gain under 4 meV more in the first or 8 meV in the second, and that gain is counted. One that runs out of steps may have up to 50 meV left. The size correction (after Kumagai and Oba) uses a static permittivity of 14.5 to 15.0 by axis.", "Each charge's spin was chosen at a k-point that splits degenerate levels, and in PBEsol unless another came close there, so a higher one may be the true one. Only its likeliest places were calculated, so a lower one may have been missed. Only the nearest neighbours are listed, so longer bonds may be left out.", "The remaining notes are on the crystal's structure and ground state.", "The gap in r²SCAN+rVV10 is typically 20 to 30% too narrow, by our tests.", "With spin–orbit coupling a gap in r²SCAN+rVV10 is usually too narrow, so it needn't be nearer the real one than the gap without."], "caution": "Some of these results are doubtful; see the notes after them.", "values": {"host_band_gap_eV": 1.91, "stable_charges": [2, 0], "further_charges_may_be_stable": true, "transition_levels": [{"charges": "+2/0", "above_valence_band_eV": 1.0, "below_conduction_band_eV": 0.91}], "formation_energy_with_fermi_level_at_valence_band_top_eV": {"+2": 0.81, "+1": 1.84, "0": 2.8}, "formation_energy_with_fermi_level_in_mid_gap_eV": 2.72, "growth_for_these_energies": {"favours_the_defect": "most", "chemical_potentials_from_elements_at_0_K_eV": {"Hg": 0.0}, "in_equilibrium_with": ["the phases into which the crystal would decompose, in its place", "elemental Hg"]}, "opposite_growth": {"chemical_potentials_from_elements_at_0_K_eV": {"Hg": -0.32}, "in_equilibrium_with": ["the phases into which the crystal would decompose, in its place", "elemental Te", "solid HgTe from the Materials Project"], "adds_to_formation_energy_eV": 0.32}, "capture_of_a_carrier": {"charge_before": 0, "captures": "hole", "zero_phonon_line_eV": 0.96, "relaxation_energy_eV": 0.2, "mean_phonon_energy_meV": 26, "huang_rhys_factor": 7.8, "classical_barrier_to_nonradiative_capture_eV": 0.72, "emission_peak_if_radiative_eV": 0.76, "emission_width_at_300_K_eV": 0.25}}, "structure": {"cell": {"a": 6.127, "c": 11.804}, "sites": [["Hg", "4a", 0, 0, 0], ["Be", "4b", 0, 0, 0.5], ["Te", "8d", 0.3021, 0.25, 0.125]], "relaxed_in": "r²SCAN+rVV10", "starting_structure": "a calculated one from the Alexandria database"}, "ground_state": {"method": "r²SCAN+rVV10", "program": "our DFT code", "energy_above_hull_meV_per_atom": 13, "magnetic_order": "none"}, "notes_on_the_results": {"notes": ["Aligned by the mean electrostatic potential, HSE06's valence-band top lies 0.24 eV below r²SCAN+rVV10's, and its conduction-band bottom 0.22 eV above r²SCAN+rVV10's, whose gap is 1.44 eV with the supercell's settings. These values leave out spin–orbit coupling, which narrows the ground state's gap by 0.27 eV. Unless it is said below, a deep level stays put while those edges move, so its depth changes by that edge's shift.", "The level (+2/0) takes more than one electron at once, but there the charge +1 lies 0.03 eV higher, so near that a negative U isn't shown.", "At a charge of +2, it has 2 Te at 2.62 Å and 1 Hg at 2.87 Å, and one Hg atom has moved 1.5 Å away from it. At a charge of 0, it has 3 Hg at 2.76 to 3.19 Å, 4 Te at 2.93 to 2.98 Å and 2 Be at 2.96 to 3.16 Å.", "These energies put the crystal 13 meV per atom above its competing phases of other formulas, which is within the functional's error, so it is taken as level with them, which narrows the chemical potentials' range or fixes them.", "At a charge of 0 the defect can capture a hole from the valence-band top, which frees 0.96 eV. The atoms then move, by 3.7 amu^½ Å in mass-weighted distance, and give 0.20 eV to phonons, so the emission peaks at 0.76 eV. Of that relaxation, 0.05 eV is the correction for the cell's size, mostly for the ions' polarisation beyond it. The motion and its forces are only those within the cell. By the forces that set off that motion, the phonons' mean energy is 26 meV, and so the Huang–Rhys factor is 7.8. That makes the band 0.17 eV wide at half its height in the cold, and 0.25 eV at 300 K. The two states' parabolas cross 0.72 eV up, which is the classical barrier to capture without light. Any error in HSE06's gap passes into these energies. This capture is at the level (+1/0), 0.96 eV above the valence-band top and 0.95 eV below the conduction-band bottom. That isn't among the levels above, since the state at a charge of +1 misses being stable by 0.03 eV where it comes nearest. In that state, with one unpaired electron and 55% of the atoms' spin on one Hg and two Te, it has 3 Hg at 2.84 to 3.25 Å, 4 Te at 2.86 to 2.94 Å and 3 Be at 3.04 to 3.44 Å. Stiff modes rule the phonons' mean energy, so the Huang–Rhys factor is a lower bound. In our tests in GaN, this method's emission peaks were 0.15 to 0.9 eV too low.", "No run was made at a negative charge, since the search stops where PBEsol shows no level of the defect's own for more electrons, so such a state isn't ruled out."]}, "run_times": {"this_property": ["Our DFT code, r²SCAN single point, 2 runs (8 atoms): 9 s (75 k-points) and 15 s (200 k-points) on 4 vCPUs (AMD EPYC).", "Our DFT code, r²SCAN single point with band energies, 3 runs (8 atoms): from 8 s (5×5×5 k-mesh, bands at 4 k-points) to 14 s (75 k-points, bands at 19 k-points) on 4 vCPUs (AMD EPYC), summing to 36 s.", "Our DFT code, HSE06 single point with band energies (8 atoms, 75 k-points, bands at 3 k-points): 49 s on 16 vCPUs (AMD EPYC).", "Our DFT code, r²SCAN DFPT Γ-point phonons, permittivity and Born charges with their ground state (8 atoms, 5×5×5 k-mesh, 7×7×7 k-mesh for the density and further k-points of its own for the field's response): 84 s on 16 vCPUs (AMD EPYC).", "pydefect, finite-size charge corrections, 9 runs: 2 to 3 s each on 4 vCPUs (AMD EPYC), summing to 20 s.", "Its runs, timed or not, include those on the perfect crystal, and any on an element, but not those behind its hull of competing phases."]}}